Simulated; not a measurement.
{"formula": "Ti6InGa", "space_group": "Pm-3", "property": "orbital make-up of the electronic states", "method": {"name": "r²SCAN, with Löwdin's projections of the states", "program": "our DFT code", "known_error": "In our tests on 61 crystals, our DFT code and VASP agreed within 0.05 eV on a centre and 1 point on a share nine times in ten, but another choice of orbitals often changes a share by 10 to 60% of itself, and typically moves a centre by 0.1 eV, or by 0.3 for an early metal's d and 0.7 for a metal's p."}, "notes": ["Our DFT code projects the states on free atoms' orbitals, made orthogonal by Löwdin's method, and our own script averages over energy, so counts and shares are approximate.", "A shell's centre is the mean energy of the middle 80% of its filled states, over all its element's atoms, and its marks are the means around their 10% and 90% points. Its count includes its share of the bonds, so a formally empty shell has one too.", "Energies are from the Fermi level, and states are counted down to −17 eV. A shell may have gaps between its marks, so its centre is a mean and needn't be a level. Weight in a distant band can pull a mark far out, and the centre too.", "Densities of states are of both spins, and are converged to about 5%, except beside narrow peaks and in dips. Those at the Fermi level are averaged over about 0.1 eV, so beside a steep edge they take in its tail.", "The rest of the states lies in shells that aren't named, such as most elements' outer s, or in no orbital, as between the atoms. Most metals' empty p shells aren't projected on, so their neighbours' counts and shares take in part of that weight.", "These states are calculated without spin–orbit coupling, which would split In 5p.", "The remaining notes are on the crystal's structure and ground state.", "r²SCAN can give a metal moments that are too large, or that the real one lacks, and can choose the wrong order."], "structure": {"cell": {"a": 5.158}, "sites": [["Ti", "6f", 0.2546, 0, 0.5], ["In", "1a", 0, 0, 0], ["Ga", "1b", 0.5, 0.5, 0.5]], "relaxed_in": "r²SCAN", "starting_structure": "a calculated one from the Open Quantum Materials Database"}, "values": {"filled_shells": {"Ti 3d": {"electrons_per_atom": 2.9, "centre_eV": -1.28, "lower_mark_eV": -3.2, "upper_mark_eV": -0.3}, "In 5s": {"electrons_per_atom": 1.2, "centre_eV": -6.57, "lower_mark_eV": -7.6, "upper_mark_eV": -4.0}, "In 5p": {"electrons_per_atom": 2.8, "centre_eV": -2.55, "lower_mark_eV": -4.1, "upper_mark_eV": -1.0}, "Ga 4s": {"electrons_per_atom": 1.2, "centre_eV": -6.89, "lower_mark_eV": -7.8, "upper_mark_eV": -4.5}, "Ga 4p": {"electrons_per_atom": 2.8, "centre_eV": -2.45, "lower_mark_eV": -4.1, "upper_mark_eV": -1.0}}, "states_at_the_fermi_level_per_eV_per_atom": 1.07, "mean_states_per_eV_per_atom_in_ranges_from_the_fermi_level": {"−1.5 to 0 eV": 1.15, "−0.3 to 0 eV": 0.72, "0 to 0.3 eV": 1.42, "0 to 1.5 eV": 1.03}, "shares_at_the_fermi_level_percent": {"Ti 3d": 86, "In 5p": 3, "Ga 4p": 3, "the rest": 7}, "states_at_the_fermi_level_per_eV_per_atom_of_its_element": {"Ti 3d": 1.23, "In 5s": 0.017, "In 5p": 0.3, "Ga 4s": 0.018, "Ga 4p": 0.28}}, "ground_state": {"method": "r²SCAN", "program": "our DFT code", "energy_above_hull_meV_per_atom": 28, "magnetic_order": "antiferromagnetic"}, "notes_on_the_results": {"notes": ["Within 1.5 eV of the Fermi level the density of states, per eV and atom and averaged over about 0.1 eV, is highest (1.62) at +0.35 eV. It stays above half of that from −0.08 to +0.83 eV. Within 1.5 eV of the Fermi level it is lowest (0.42) at +1.00 eV."]}, "run_times": {"this_property": ["Our DFT code, r²SCAN single point with density of states (16 atoms, 175 k-points, 1,053-point k-mesh for the density of states, spin-polarised): 60 s on 16 vCPUs (AMD EPYC)."]}}